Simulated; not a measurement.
{"formula": "Ba6IrP2I3", "space_group": "C2/m", "property": "orbital make-up of the electronic states", "method": {"name": "r²SCAN+rVV10, with Löwdin's projections of the states", "program": "our DFT code", "known_error": "In our tests on 61 crystals, our DFT code and VASP agreed within 0.05 eV on a centre and 1 point on a share nine times in ten, but another choice of orbitals often changes a share by 10 to 60% of itself, and typically moves a centre by 0.1 eV, or by 0.3 for an early metal's d and 0.7 for a metal's p."}, "notes": ["Our DFT code projects the states on free atoms' orbitals, made orthogonal by Löwdin's method, and our own script averages over energy, so counts and shares are approximate.", "A shell's centre is the mean energy of the middle 80% of its filled states, over all its element's atoms, and its marks are the means around their 10% and 90% points. Its count includes its share of the bonds, so a formally empty shell has one too.", "Energies are from the valence-band top, and states are counted down to −12 eV, or −17 for Ba 5p, P 3p and I 5p. A shell may have gaps between its marks, so its centre is a mean and needn't be a level. Weight in a distant band can pull a mark far out, and the centre too.", "The shares of the highest filled and the lowest empty state are means over any states that are degenerate with them. Those within 0.3 eV can differ, since a flatter band nearby can outweigh that state.", "The rest of the states lies in shells that aren't named, such as most elements' outer s, or in no orbital, as between the atoms. Most metals' empty p shells aren't projected on, so their neighbours' counts and shares take in part of that weight.", "The empty d shell of Ba is projected on for the shares, and not for the counts.", "The d shell of Ba is wide enough to take in part of the neighbours' states, so its weight in the filled states can be too high.", "These states are calculated without spin–orbit coupling, which would split Ba 5p, I 5p and Ir 5d.", "The remaining notes are on the crystal's structure and ground state.", "In our tests on compounds of Rh, Ir, Pd, Pt or Au with oxygen or a halogen, the gap in r²SCAN+rVV10 was typically 30 to 50% narrower than HSE06's, which may itself be too wide."], "structure": {"cell": {"a": 8.048, "b": 13.938, "c": 8.687, "beta": 107.99}, "sites": [["Ba", "4i", 0.2574, 0, 0.8022], ["Ba", "8j", 0.2274, 0.1617, 0.197], ["Ir", "2a", 0, 0, 0], ["P", "4g", 0, 0.3335, 0], ["I", "2d", 0, 0.5, 0.5], ["I", "4h", 0, 0.1691, 0.5]], "relaxed_in": "r²SCAN+rVV10", "starting_structure": "a calculated one from the Alexandria database"}, "values": {"filled_shells": {"Ba 5p": {"electrons_per_atom": 6.0, "centre_eV": -12.64, "lower_mark_eV": -13.0, "upper_mark_eV": -12.3}, "Ir 5d": {"electrons_per_atom": 9.0, "centre_eV": -0.59, "lower_mark_eV": -0.8, "upper_mark_eV": -0.3}, "P 3p": {"electrons_per_atom": 5.0, "centre_eV": -0.29, "lower_mark_eV": -1.0, "upper_mark_eV": 0.0}, "I 5p": {"electrons_per_atom": 5.7, "centre_eV": -3.29, "lower_mark_eV": -3.7, "upper_mark_eV": -2.8}}, "shares_within_0.3_eV_of_the_valence_band_top_percent": {"P 3p": 66, "Ba 5d": 23, "Ir 5d": 4, "I 5p": 2, "the rest": 6}, "shares_within_0.3_eV_of_the_conduction_band_bottom_percent": {"Ba 5d": 75, "P 3p": 5, "Ir 5d": 1, "I 5p": 1, "the rest": 18}, "shares_of_the_highest_filled_state_percent": {"P 3p": 70, "Ba 5d": 25, "I 5p": 2, "Ir 5d": 1, "the rest": 3}, "shares_of_the_lowest_empty_state_percent": {"Ba 5d": 77, "P 3p": 4, "the rest": 19}}, "ground_state": {"method": "r²SCAN+rVV10", "program": "our DFT code", "energy_above_hull_meV_per_atom": 0, "magnetic_order": "none"}, "notes_on_the_results": {"notes": ["The highest energy at which Ba 5p holds most of the states is −12.13 eV, and the next band begins 4.45 eV above that."]}, "run_times": {"this_property": ["Our DFT code, r²SCAN+rVV10 single point with density of states, 2 runs (12 atoms, 48 k-points, 567-point k-mesh for the density of states): 29 to 76 s each on 16 vCPUs.", "Of these, the runs added for the analysis of the shells (methods run: r²SCAN+rVV10) used 7.7 vCPU-minutes.", "Of these, the runs added for the analysis of the band edges (methods run: r²SCAN+rVV10) used 20 vCPU-minutes.", "A calculation may also rest on runs that weren't added for it."]}}